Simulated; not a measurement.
{"formula": "Tl4Nd3TmS8", "space_group": "R-3m", "property": "orbital make-up of the electronic states", "method": {"name": "r²SCAN+rVV10, with Löwdin's projections of the states", "program": "our DFT code", "known_error": "In our tests on 61 crystals, our DFT code and VASP agreed within 0.05 eV on a centre and 1 point on a share nine times in ten, but another choice of orbitals often changes a share by 10 to 60% of itself, and typically moves a centre by 0.1 eV, or by 0.3 for an early metal's d and 0.7 for a metal's p."}, "notes": ["Our DFT code projects the states on free atoms' orbitals, made orthogonal by Löwdin's method, and our own script averages over energy, so counts and shares are approximate.", "A shell's centre is the mean energy of the middle 80% of its filled states, over all its element's atoms, and its marks are the means around their 10% and 90% points. Its count includes its share of the bonds, so a formally empty shell has one too.", "Energies are from the valence-band top, and states are counted down to −17 eV. A shell may have gaps between its marks, so its centre is a mean and needn't be a level. Weight in a distant band can pull a mark far out, and the centre too.", "The shares of the highest filled and the lowest empty state are means over any states that are degenerate with them. Those within 0.3 eV can differ, since a flatter band nearby can outweigh that state.", "The rest of the states lies in shells that aren't named, such as most elements' outer s, or in no orbital, as between the atoms. Most metals' empty p shells aren't projected on, so their neighbours' counts and shares take in part of that weight.", "The d shells of Nd and Tm are wide enough to take in part of the neighbours' states, so their weight in the filled states can be too high.", "These states are calculated without spin–orbit coupling, which would split Tl 6p.", "The remaining notes are on the crystal's structure and ground state.", "Nd and Tm are calculated as trivalent, with their 4f electrons held in the core, so those moments and levels are left out. Their PAW files are pslibrary's, regenerated with an added f projector that was set by agreement with VASP.", "Tm's empty 4f level may really lie below the conduction band, and narrow the gap.", "The gap in r²SCAN+rVV10 is typically 20 to 30% too narrow, by our tests.", "The ground state's values with spin–orbit coupling are our DFT code's without it, plus the changes that VASP finds in r²SCAN, since our DFT code can't add it with our PAW files that hold 4f electrons in the core."], "values": {"filled_shells": {"Tl 6s": {"electrons_per_atom": 1.9, "centre_eV": -4.54, "lower_mark_eV": -6.1, "upper_mark_eV": -1.3}, "Tl 6p": {"electrons_per_atom": 0.9, "centre_eV": null, "lower_mark_eV": null, "upper_mark_eV": -2.1}, "Nd 5d": {"electrons_per_atom": 1.8, "centre_eV": null, "lower_mark_eV": null, "upper_mark_eV": -1.6}, "Tm 5d": {"electrons_per_atom": 1.8, "centre_eV": null, "lower_mark_eV": null, "upper_mark_eV": -1.7}, "S 3p": {"electrons_per_atom": 4.7, "centre_eV": -2.49, "lower_mark_eV": -4.1, "upper_mark_eV": -1.4}}, "shares_within_0.3_eV_of_the_valence_band_top_percent": {"S 3p": 75, "Tl 6s": 21, "Nd 5d": 1, "Tl 6p": 1, "the rest": 2}, "shares_within_0.3_eV_of_the_conduction_band_bottom_percent": {"Nd 5d": 58, "S 3p": 13, "Tm 5d": 11, "Tl 6p": 7, "the rest": 10}, "shares_of_the_highest_filled_state_percent": {"S 3p": 77, "Tl 6s": 21, "the rest": 2}, "shares_of_the_lowest_empty_state_percent": {"Nd 5d": 61, "Tm 5d": 18, "S 3p": 12, "the rest": 10}}, "structure": {"cell": {"a": 8.182, "c": 22.32}, "sites": [["Tl", "3a", 0, 0, 0], ["Tl", "9e", 0.5, 0, 0], ["Nd", "9d", 0.5, 0, 0.5], ["Tm", "3b", 0, 0, 0.5], ["S", "6c", 0, 0, 0.2363], ["S", "18h", 0.1609, 0.8391, 0.5677]], "relaxed_in": "r²SCAN+rVV10", "starting_structure": "a calculated one from the Alexandria database"}, "ground_state": {"method": "r²SCAN+rVV10", "program": "our DFT code", "energy_above_hull_meV_per_atom": 8, "magnetic_order_without_4f_moments": "none"}, "notes_on_the_results": {"notes": ["Part of Tl 6p lies far down, among the s bands, which pull its lower mark down to −12.3 eV, and can pull its centre too, which comes out at −4.76 eV, so neither is given as a value.", "Part of Nd 5d lies far down, among the s bands, which pull its lower mark down to −11.6 eV, and can pull its centre too, which comes out at −3.70 eV, so neither is given as a value.", "Part of Tm 5d lies far down, among the s bands, which pull its lower mark down to −12.2 eV, and can pull its centre too, which comes out at −3.92 eV, so neither is given as a value."]}, "run_times": {"this_property": ["Our DFT code, r²SCAN+rVV10 single point with density of states (16 atoms, 4×4×4 k-mesh, 8×8×8 k-mesh for the density of states): 39 s on 16 vCPUs (Intel Xeon)."]}}